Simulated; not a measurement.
{"formula": "Nb2Ru3Sn2", "space_group": "R3m", "property": "electronic permittivity and Born charges", "method": {"name": "HSE06 perturbation theory, with the ions held, on the structure from r²SCAN", "program": "dft", "known_error": "In our tests of HSE06 on 19 crystals without moments, the electronic permittivity was typically 2% from the measured one, and at worst 35% too low."}, "notes": ["The structure's stability wasn't tested in HSE06.", "The values leave out spin–orbit coupling.", "The remaining notes are on the crystal's structure and ground state.", "In an intermetallic compound, boride, carbide or silicide of a transition metal, the gap in r²SCAN can be too wide as well as too narrow."], "caution": "Some of these results are doubtful; see the notes after them.", "structure": {"cell": {"a": 4.44, "c": 21.544}, "sites": [["Nb", "3a", 0, 0, 0], ["Nb", "3a", 0, 0, 0.4931], ["Ru", "3a", 0, 0, 0.1235], ["Ru", "3a", 0, 0, 0.6191], ["Ru", "3a", 0, 0, 0.8717], ["Sn", "3a", 0, 0, 0.2535], ["Sn", "3a", 0, 0, 0.7425]], "relaxed_in": "r²SCAN", "starting_structure": "a calculated one from the Open Quantum Materials Database"}, "values": {"electronic_permittivity": null, "refractive_index": null, "principal_refractive_indices": null, "birefringence": null, "reflectance_below_the_gap": null, "electronic_polarisability_Å3_per_formula_unit": null, "electronic_permittivity_tensor": null, "born_charges_e": null}, "ground_state": {"method": "r²SCAN", "program": "dft", "energy_above_hull_meV_per_atom": 0, "magnetic_order": "none"}, "notes_on_the_results": {"notes": ["Those differ slightly, which adds to the error of any difference between the runs, and can by itself fail a check.", "The numbers that follow are only as calculated, and are too unsure to count as results. The response to a field didn't converge with the k-points of our usual mesh, and no finer one was run.", "Electronic permittivity ε∞, with the ions held: 23.23 in the plane of a and b and 22.12 along c, with a mean of 22.86. Well below the gap and above the vibrations, the mean gives a refractive index of 4.782, and the birefringence is 0.116, with the lower index for a field along c.", "Born charges in e, as means over directions, with their range over an element's sites: Nb +6.08 to +7.13, Ru −8.04 to −4.37, Sn +3.11 to +3.62.", "Where the gap without exact exchange is narrow or closed, as it is here, HSE06's electronic permittivity can be far off."]}, "run_times": {"this_property": ["HSE06 single point (7 atoms, 64 k-points): 12 s on 16 vCPUs (AMD EPYC).", "HSE06 DFPT permittivity and Born charges with their ground state (7 atoms, 64 k-points): 5.7 min on 16 vCPUs (AMD EPYC).", "r²SCAN DFPT permittivity and Born charges with their ground state (7 atoms, 64 k-points): 1.7 min on 4 vCPUs (AMD EPYC).", "r²SCAN DFPT permittivity and Born charges with their ground state (7 atoms, 196 k-points, further k-points of its own for the field's response): 29 s on 16 vCPUs (AMD EPYC).", "Together these used 1.8 vCPU-hours."]}}